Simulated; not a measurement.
{"formula": "BaYBS4", "space_group": "P2_1/m", "property": "infrared spectrum", "method": {"name": "r²SCAN, from the harmonic vibrations at Γ and the Born charges", "program": "dft", "known_error": "In our tests of r²SCAN on 200 measured infrared and Raman lines of 41 crystals, half of the frequencies were within 1.6% and nine in ten within 7%, soft ones worst, but no intensity was compared with a measurement."}, "notes": ["By symmetry, the optical modes are 13Ag + 8Bg, seen in Raman spectra alone; and 7Au + 11Bu, seen in infrared spectra alone.", "Only a few kinds of bond are examined in naming a mode's motion, so it may also stretch others.", "The lines are at their harmonic, transverse frequencies, and a negative one is imaginary. Stability away from Γ wasn't calculated. Intensities are areas, averaged over directions and for a mole of the formula as it's written. A relative one has the largest as 100, and is null where symmetry forbids the line. Brackets give the direction of the field that is absorbed. Only the main shares of the kinetic energy are given.", "The remaining notes are on the crystal's structure and ground state.", "The gap in r²SCAN is typically 20 to 30% too narrow, by our tests."], "caution": "Some of these results are doubtful; see the notes after them.", "values": {"infrared_active_lines": 18, "strongest_line_cm-1": null, "as_calculated_for_the_unstable_structure": {"strongest_line_cm-1": 593, "its_intensity_km_per_mol": 551, "total_intensity_km_per_mol": 2936, "highest_polar_longitudinal_frequency_cm-1": 661, "lines": [{"frequency_cm-1": -80, "symmetry": "Au (∥ b)", "relative_intensity": 33, "raman_active": false, "kinetic_energy": "S 74%, Y 25%"}, {"frequency_cm-1": 55, "symmetry": "Bg", "relative_intensity": null, "raman_active": true, "kinetic_energy": "Y 55%, S 23%, Ba 22%"}, {"frequency_cm-1": 62, "symmetry": "Ag", "relative_intensity": null, "raman_active": true, "kinetic_energy": "Ba 86%"}, {"frequency_cm-1": 71, "symmetry": "Bu (⊥ b)", "relative_intensity": 6, "raman_active": false, "kinetic_energy": "Ba 61%, Y 23%, S 15%"}, {"frequency_cm-1": 79, "symmetry": "Au (∥ b)", "relative_intensity": 4, "raman_active": false, "kinetic_energy": "Ba 58%, Y 27%"}, {"frequency_cm-1": 90, "symmetry": "Ag", "relative_intensity": null, "raman_active": true, "kinetic_energy": "Ba 92%"}, {"frequency_cm-1": 92, "symmetry": "Bg", "relative_intensity": null, "raman_active": true, "kinetic_energy": "Ba 73%"}, {"frequency_cm-1": 116, "symmetry": "Ag", "relative_intensity": null, "raman_active": true, "kinetic_energy": "Y 55%, S 28%"}, {"frequency_cm-1": 127, "symmetry": "Ag", "relative_intensity": null, "raman_active": true, "kinetic_energy": "Y 70%, S 26%"}, {"frequency_cm-1": 129, "symmetry": "Bu (⊥ b)", "relative_intensity": 38, "raman_active": false, "kinetic_energy": "Ba 61%, S 27%"}, {"frequency_cm-1": 144, "symmetry": "Bg", "relative_intensity": null, "raman_active": true, "kinetic_energy": "S 86%", "motion": "shifts BS₄ groups"}, {"frequency_cm-1": 160, "symmetry": "Au (∥ b)", "relative_intensity": 11, "raman_active": false, "kinetic_energy": "S 91%", "motion": "turns BS₄ groups"}, {"frequency_cm-1": 162, "symmetry": "Bg", "relative_intensity": null, "raman_active": true, "kinetic_energy": "S 75%, Y 23%", "motion": "turns BS₄ groups"}, {"frequency_cm-1": 173, "symmetry": "Bu (⊥ b)", "relative_intensity": 80, "raman_active": false, "kinetic_energy": "Y 47%, S 47%", "motion": "stretches Y–S"}, {"frequency_cm-1": 175, "symmetry": "Ag", "relative_intensity": null, "raman_active": true, "kinetic_energy": "S 76%", "motion": "shifts BS₄ groups"}, {"frequency_cm-1": 186, "symmetry": "Ag", "relative_intensity": null, "raman_active": true, "kinetic_energy": "S 75%, Y 17%"}, {"frequency_cm-1": 194, "symmetry": "Bg", "relative_intensity": null, "raman_active": true, "kinetic_energy": "S 98%", "motion": "turns BS₄ groups"}, {"frequency_cm-1": 198, "symmetry": "Bu (⊥ b)", "relative_intensity": 25, "raman_active": false, "kinetic_energy": "S 83%, Y 16%", "motion": "turns BS₄ groups"}, {"frequency_cm-1": 204, "symmetry": "Au (∥ b)", "relative_intensity": 34, "raman_active": false, "kinetic_energy": "S 78%, Y 18%", "motion": "turns BS₄ groups"}, {"frequency_cm-1": 208, "symmetry": "Bu (⊥ b)", "relative_intensity": 24, "raman_active": false, "kinetic_energy": "S 50%, Y 43%", "motion": "stretches Y–S"}, {"frequency_cm-1": 219, "symmetry": "Ag", "relative_intensity": null, "raman_active": true, "kinetic_energy": "S 77%, Y 19%", "motion": "turns BS₄ groups"}, {"frequency_cm-1": 230, "symmetry": "Au (∥ b)", "relative_intensity": 0, "raman_active": false, "kinetic_energy": "S 99%", "motion": "bends BS₄ groups"}, {"frequency_cm-1": 256, "symmetry": "Bg", "relative_intensity": null, "raman_active": true, "kinetic_energy": "S 97%", "motion": "bends BS₄ groups"}, {"frequency_cm-1": 260, "symmetry": "Au (∥ b)", "relative_intensity": 8, "raman_active": false, "kinetic_energy": "S 96%", "motion": "bends BS₄ groups"}, {"frequency_cm-1": 264, "symmetry": "Bg", "relative_intensity": null, "raman_active": true, "kinetic_energy": "S 95%", "motion": "bends BS₄ groups"}, {"frequency_cm-1": 271, "symmetry": "Ag", "relative_intensity": null, "raman_active": true, "kinetic_energy": "S 90%", "motion": "bends BS₄ groups"}, {"frequency_cm-1": 282, "symmetry": "Bu (⊥ b)", "relative_intensity": 8, "raman_active": false, "kinetic_energy": "S 96%", "motion": "bends BS₄ groups"}, {"frequency_cm-1": 308, "symmetry": "Bu (⊥ b)", "relative_intensity": 7, "raman_active": false, "kinetic_energy": "S 92%", "motion": "bends BS₄ groups"}, {"frequency_cm-1": 311, "symmetry": "Ag", "relative_intensity": null, "raman_active": true, "kinetic_energy": "S 97%", "motion": "bends BS₄ groups"}, {"frequency_cm-1": 326, "symmetry": "Ag", "relative_intensity": null, "raman_active": true, "kinetic_energy": "S 98%", "motion": "bends BS₄ groups"}, {"frequency_cm-1": 339, "symmetry": "Bu (⊥ b)", "relative_intensity": 8, "raman_active": false, "kinetic_energy": "S 95%", "motion": "bends BS₄ groups"}, {"frequency_cm-1": 396, "symmetry": "Bu (⊥ b)", "relative_intensity": 10, "raman_active": false, "kinetic_energy": "S 98%", "motion": "stretches B–S symmetrically"}, {"frequency_cm-1": 396, "symmetry": "Ag", "relative_intensity": null, "raman_active": true, "kinetic_energy": "S 99%", "motion": "stretches B–S symmetrically"}, {"frequency_cm-1": 583, "symmetry": "Ag", "relative_intensity": null, "raman_active": true, "kinetic_energy": "B 87%", "motion": "stretches B–S antisymmetrically"}, {"frequency_cm-1": 593, "symmetry": "Bu (⊥ b)", "relative_intensity": 100, "raman_active": false, "kinetic_energy": "B 88%", "motion": "stretches B–S antisymmetrically"}, {"frequency_cm-1": 622, "symmetry": "Bg", "relative_intensity": null, "raman_active": true, "kinetic_energy": "B 86%", "motion": "stretches B–S antisymmetrically"}, {"frequency_cm-1": 622, "symmetry": "Au (∥ b)", "relative_intensity": 68, "raman_active": false, "kinetic_energy": "B 87%", "motion": "stretches B–S antisymmetrically"}, {"frequency_cm-1": 634, "symmetry": "Ag", "relative_intensity": null, "raman_active": true, "kinetic_energy": "B 88%", "motion": "stretches B–S antisymmetrically"}, {"frequency_cm-1": 641, "symmetry": "Bu (⊥ b)", "relative_intensity": 69, "raman_active": false, "kinetic_energy": "B 86%", "motion": "stretches B–S antisymmetrically"}]}}, "structure": {"cell": {"a": 6.126, "b": 6.415, "c": 8.344, "beta": 108.53}, "sites": [["Ba", "2e", 0.2181, 0.25, 0.4262], ["Y", "2e", 0.2715, 0.25, 0.9491], ["B", "2e", 0.7096, 0.25, 0.8168], ["S", "2e", 0.8937, 0.25, 0.0534], ["S", "2e", 0.8946, 0.25, 0.6628], ["S", "4f", 0.4916, 0.5098, 0.2249]], "relaxed_in": "r²SCAN", "starting_structure": "a calculated one from the Alexandria database"}, "ground_state": {"method": "r²SCAN", "program": "dft", "energy_above_hull_meV_per_atom": 35, "magnetic_order": "none"}, "notes_on_the_results": {"notes": ["No line or strength counts as a value, since the structure is unstable.", "The Born charges, as means over directions and each element's atoms, are 2.97 for Ba, 3.60 for Y, 1.63 for B and −2.05 for S. A line's dipole needn't follow from the mean Born charges, since their principal values run from 2.49 to 3.77 for Ba, from 2.80 to 4.35 for Y and from −2.79 to −1.63 for S.", "An imaginary frequency means that in r²SCAN the crystal would distort along that vibration. Moving the atoms along the vibration at 80i cm⁻¹ would lower the space group to P2_1."]}, "run_times": {"this_property": ["r²SCAN DFPT Γ-point phonons, permittivity and Born charges with their ground state (14 atoms, 60 k-points, further k-points of its own for the field's response): 1.7 min on 16 vCPUs (Intel Xeon)."]}}